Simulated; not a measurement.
{"formula": "GeO2", "space_group": "P4_2/mnm", "property": "self-trapping of a carrier as a small polaron", "of": {"carrier": "electron"}, "method": {"name": "r²SCAN supercell at one k-point, searched from several distortions in PBEsol, with the carrier's self-interaction avoided by taking its energy from an orbital of the distorted, neutral cell and its forces from a run with a twentieth of it", "program": "VASP 6.6.1, with our DFT code for the permittivities", "known_error": "In 34 cases in oxides and halides, of which only three were free holes, it agreed with measurement on whether a carrier traps itself."}, "notes": ["A starting distortion around a single atom was calculated for Ge, and for no other element.", "The remaining notes are on the crystal's structure and ground state.", "The gap in r²SCAN is typically 20 to 30% too narrow, by our tests."], "values": {"trapping_energy_eV": 0.0}, "structure": {"cell": {"a": 4.411, "c": 2.87}, "sites": [["Ge", "2a", 0, 0, 0], ["O", "4f", 0.306, 0.306, 0]], "relaxed_in": "r²SCAN", "starting_structure": "a calculated one from the Materials Project"}, "ground_state": {"method": "r²SCAN", "program": "our DFT code", "energy_above_hull_meV_per_atom": 0, "magnetic_order": "none"}, "notes_on_the_results": {"notes": ["The supercell has 96 atoms, and its images lie 10.5 Å apart. In that cell, at one mean-value k-point, away from Γ, VASP relaxed two starting distortions with PBEsol, in which none bound the electron, and then the likeliest of them with r²SCAN. In r²SCAN, at that k-point, the undistorted cell's lowest empty orbital is 55% on Ge and 45% on O, counting only what lies within spheres about the atoms, which would miss much of it if it is s-like.", "No self-trapped electron was found. From the likeliest starting structure it spread too far to count as localised in both functionals, even when the forces that it exerts on the atoms were artificially increased. So the trapping energy is given as 0. A large polaron, wider than the cell, isn't ruled out.", "The remaining notes are on the crystal's structure and ground state.", "The crystal's relaxation began in space group Pnnm with 6 atoms in the primitive cell, and ended within 0.03 Å of the higher symmetry of space group P4_2/mnm."]}, "run_times": {"this_property": ["Our DFT code, r²SCAN single point (6 atoms, 160 k-points): 4 s on 4 vCPUs (AMD EPYC).", "Our DFT code, r²SCAN DFPT Γ-point phonons, permittivity and Born charges with their ground state (6 atoms, 250 k-points, further k-points of its own for the field's response): 23 s on 4 vCPUs (AMD EPYC).", "pydefect, finite-size charge corrections, 2 runs: 2 to 4 s each on 4 vCPUs (AMD EPYC)."]}}